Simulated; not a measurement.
{"formula": "Rh2CoAl", "space_group": "Fm-3m", "property": "band gap", "method": {"name": "HSE06, without phonons or spin–orbit coupling", "program": "dft", "known_error": "In our tests HSE06 closed several narrow gaps, of up to 0.3 eV, and an optical one of 0.75 eV. A zero can also be false where the real crystal has a lower symmetry."}, "notes": ["The remaining notes are on the crystal's structure and ground state.", "r²SCAN puts the magnetic metals Cr, Fe and Co too low in energy beside many of their compounds, so one that has been made can seem unstable, most of all where that element is among its competing phases.", "r²SCAN can give a metal moments that are too large, or that the real one lacks, and can choose the wrong order."], "structure": {"cell": {"a": 5.924}, "sites": [["Rh", "8c", 0.25, 0.25, 0.25], ["Co", "4a", 0, 0, 0], ["Al", "4b", 0.5, 0.5, 0.5]], "relaxed_in": "r²SCAN", "starting_structure": "a calculated one from the Alexandria database"}, "values": {"band_gap_eV": 0.0}, "ground_state": {"method": "r²SCAN", "program": "dft", "energy_above_hull_meV_per_atom": 55, "band_gap_eV": 0.0, "magnetic_order": "ferromagnetic"}, "notes_on_the_results": {"notes": ["Neither spin has a gap at the Fermi level in HSE06."]}, "run_times": {"this_property": ["HSE06 single point with band energies (4 atoms, 7×7×7 k-mesh, bands at 10 k-points, spin-polarised): 16 s on 16 vCPUs (AMD EPYC).", "HSE06 single point (4 atoms, 7×7×7 k-mesh, spin-polarised): 13 s on 16 vCPUs (AMD EPYC).", "Together these used 7.7 vCPU-minutes."]}}